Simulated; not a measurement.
{"property": "migration barrier of a dopant or an impurity", "host": "TiO2", "host_structure": "anatase", "guest": "Cu", "defect": "interstitial Cu", "charge": 1, "unpaired_electrons": 0, "choice_of_charge": "A rough first look in r²SCAN tried the charges +2, +1 and 0, and set aside 0, for which it had no lowest form that held its carriers. This one was taken as the usual ion. It needn't be the stable one at a given Fermi level.", "definition": "The highest point of the lowest path that was found on which the guest can travel without end in at least one direction, counted from the defect's lowest form (a form is a relaxed local minimum), at a fixed charge and spin. As for diffusion in equilibrium, the path needn't pass through that form, though a guest that starts there has to get out of it first. The guest may take a host atom's site while that atom stays beside it (within 3.3 Å for the lowest form, unless the path has a lower one, and about 4.7 Å on the way, or 0.3 Å more in the larger cell). It leaves out the energy to form the defect, and any trapping at others.", "method": "Plane-wave PAW DFT in our DFT code, on the host's r²SCAN lattice, with the supercell fixed and all atoms free. Forms were relaxed from many starts and joined by climbing-image elastic bands, in r²SCAN at 420 eV, in 96 sites with one mean-value k-point. The search then went on from its low forms and hops in 216 sites with one mean-value k-point. In all it took 40 relaxations and 10 bands in r²SCAN. r²SCAN's barrier is from single points on the deciding structures, at 520 eV with 2×2×2 k-points. HSE06's adds to each of those the change from r²SCAN to HSE06 in the 96-site cell, where both relaxed the forms and the bands. HSE06 had no search of its own. The barrier has no spin polarisation. Single points at 420 eV, with the searches' k-points, then tested the lowest form and the highest saddle against r²SCAN's triplet and, if that lay under 2.5 eV above, against a start with opposite spins. Warnings about magnetism can come from those. A charged cell has a uniform background, and no correction, which would nearly cancel in a barrier. There is no zero-point, thermal, spin–orbit or added dispersion term.", "known_errors": "Against measured barriers of interstitials, r²SCAN missed 13 in covalent semiconductors, mostly silicon, by 0.11 eV on average (at worst 0.75 too low); 5 of H, Li and He in TiO₂, SnO₂ and In₂O₃ by 0.42 eV on average (at worst 1.15 too low); and 10 loosely measured ones, most in nitrides, by 0.43 eV on average (at worst 1.15 too low). HSE06 did about as well. None was of a halogen or in HfO₂, ZrO₂ or Al₂O₃, and a measured barrier can include trapping or be along a harder direction. The search can miss a lower form or path. A second one, with other random starts and twice the effort, moved 3 of 97 barriers by over 0.1 eV. VASP, on the same structures, came within 0.02 eV of 18 r²SCAN barriers of closed-shell defects in hosts with a gap, on average, and 0.11 at worst.", "migration_barrier_eV": {"r2SCAN": 0.57, "HSE06": 0.56}, "r2SCAN_barrier_is_for_travel": "in all three dimensions", "directions": {"about": "These are r²SCAN's as relaxed, and those by extent count from form A. Directions and planes are in the conventional cell, and stand for their equivalents, which together may span more dimensions than one path does. All but the lowest had a lighter search, and so are upper bounds.", "r2SCAN_barriers_by_extent_of_travel_eV": {"in all three dimensions": 0.57}}, "path": {"about": "Structures and energies here are r²SCAN's as relaxed, before the final single points, and energies count from form A. A letter stands for all of a form's copies by symmetry, and a hop may be taken either way. Up to five of the lowest forms are listed, with those on the path. Other atoms than those named may lie well off their sites.", "forms": {"A": {"r2SCAN_energy_eV": 0.0, "is": "Cu between the sites. Nearest to the guest are 4 O at 2.00 Å."}}, "hops": [{"hop": 1, "between": ["A", "A"], "largest_moves": "Cu by 3.0 Å", "r2SCAN_energies_along_it_eV": [0.0, 0.07, 0.32, 0.57, 0.32, 0.07, 0.0], "is_the_highest": true}], "a_sequence_of_hops_that_repeats": [1], "at_the_highest_saddle": "Nearest to the guest are 2 O at 1.91 Å and 4 O at 2.26 to 2.27 Å."}, "r2SCAN_as_relaxed_by_sites_in_the_supercell_eV": {"96": 0.58, "216": 0.57, "96, for the larger cell's form and saddle": 0.58}, "structures": {"about": "The cells are the host's r²SCAN ones. The atoms are those within 4.5 Å of the guest, in Å from it, as r²SCAN relaxed them. The saddle needn't lie beside the lowest form.", "space_group": "I4_1/amd (141)", "conventional_cell_ang": [[3.778, 0.0, 0.0], [0.0, 3.778, 0.0], [0.0, 0.0, 9.583]], "supercell_ang": [[0.0, 11.334, -9.583], [-11.334, 0.0, -9.583], [-11.334, 0.0, 9.583]], "lowest_form": ["Cu 0.00 0.00 0.00", "O 0.00 1.96 -0.39", "O 0.00 -1.96 -0.39", "O 1.96 0.00 0.41", "O -1.96 0.00 0.41", "Ti 1.97 -1.97 0.01", "Ti 1.97 1.97 0.01", "Ti -1.97 1.97 0.01", "Ti -1.97 -1.97 0.01", "O 0.00 0.00 -2.80", "O 0.00 0.00 2.82", "Ti 0.00 -1.92 -2.40", "Ti 0.00 1.92 -2.40", "Ti 1.91 0.00 2.42", "Ti -1.92 0.00 2.42", "O 1.89 -1.89 -1.97", "O 1.89 1.89 -1.97", "O -1.90 1.89 -1.97", "O -1.90 -1.89 -1.97", "O 1.88 -1.90 1.99", "O 1.88 1.89 1.99", "O -1.89 -1.90 1.99", "O -1.89 1.89 1.99", "O 3.80 -1.92 -0.40", "O 3.80 1.92 -0.40", "O -3.80 1.92 -0.40", "O 1.92 3.80 0.42", "O 1.92 -3.80 0.42", "O -3.80 -1.92 -0.40", "O -1.92 3.80 0.42", "O -1.92 -3.80 0.42"], "highest_saddle": ["Cu 0.00 0.00 0.00", "O 0.99 0.00 -1.64", "O -1.00 0.00 1.64", "O -0.93 -1.90 -0.79", "O 0.93 1.90 0.79", "O 0.93 -1.91 0.80", "O -0.93 1.91 -0.80", "Ti 1.01 -2.02 -1.27", "Ti -1.01 2.02 1.27", "Ti 1.01 2.02 -1.27", "Ti -1.01 -2.02 1.27", "O 2.81 0.00 1.60", "O -2.81 0.00 -1.60", "O 2.83 -1.93 -0.80", "O -2.83 -1.93 0.80", "O -2.83 1.93 0.80", "O 2.83 1.93 -0.80", "Ti 2.81 1.90 1.21", "Ti 2.81 -1.90 1.21", "Ti -2.81 -1.90 -1.21", "Ti -2.81 1.90 -1.21", "Ti 0.95 0.00 -3.59", "Ti -0.95 0.00 3.59", "O 0.96 -1.92 -3.20", "O -0.96 1.92 3.20", "O -0.96 -1.92 3.20", "O 0.96 1.92 -3.20", "O 0.94 0.00 3.99", "O -0.94 0.00 -3.99", "O -0.94 3.83 1.62", "O 0.94 -3.83 -1.62", "O 0.94 3.83 -1.62", "O -0.94 -3.83 1.62"]}, "warnings_in_any_run_including_those_set_aside": {"cutoff_below_recommended": "The cutoff of 420 eV is below the recommended 500 eV.", "lost_moment": "An atom or the cell lost its initial magnetic moment."}, "run_times": ["a first look at one charge, with several r²SCAN relaxations side by side, in our DFT code (97 atoms): 415 s on 16 vCPUs (AMD EPYC).", "a stretch of the search, which is many r²SCAN relaxations and elastic bands, in our DFT code, 2 runs (97 to 217 atoms): 1,702 to 2,039 s each on 16 vCPUs (AMD EPYC).", "r²SCAN single point, in our DFT code, 2 runs (97 atoms): 30 to 32 s each on 16 vCPUs (AMD EPYC).", "r²SCAN single point, at the higher cutoff and on the finer mesh, in our DFT code, 2 runs (217 atoms): 253 to 291 s each on 16 vCPUs (AMD EPYC).", "relaxations in r²SCAN and then in HSE06, in our DFT code (97 atoms): 108 s on 16 vCPUs (AMD EPYC).", "elastic bands in r²SCAN and then in HSE06, with their ends' relaxations, in our DFT code (97 atoms): 534 s on 16 vCPUs (AMD EPYC).", "HSE06 single point, in our DFT code (97 atoms): 76 s on 16 vCPUs (AMD EPYC).", "r²SCAN single points that test a closed shell against spin-polarised states, in our DFT code (217 atoms): 731 s on 16 vCPUs (AMD EPYC).", "r²SCAN and HSE06 single points that test a closed shell against spin-polarised states, in our DFT code, 2 runs (97 atoms): 416 to 510 s each on 16 vCPUs (AMD EPYC)."]}